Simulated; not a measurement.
{"title": "Diffusion of Na through θ-TaN, by Ta vacancies", "series": ["Guests in θ-TaN, on the Ta site", "Na in conducting nitrides, on a metal's site"], "method": "Plane-wave PAW DFT in our DFT code, in a neutral periodic cell of the ideal crystal, of fixed size, at 0 K, with no zero-point energy or spin–orbit coupling. The learned potential PET-OMat-S 1.0 proposed starting structures, and gives none of the values. r²SCAN relaxed them with quicker settings: a 2×2×2 k-mesh, a smearing of 0.2 eV, coarser grids, larger cores for a host's late metals, and plane waves that fade out around 390 eV. r²SCAN's energies are single points at those structures, on a 6×6×6 mesh (interpolated from a coarser one) with that cutoff at 510 eV and a search for lower electronic and magnetic states, and are extrapolated from a smearing of 0.1 eV to none. PBEsol, RPBE and optB86b-vdW gave single points on the coarse mesh, with spin only where r²SCAN has moments and with those structures stretched to each one's own lattice, and take r²SCAN's correction for the mesh. Tantalum has 13 valence electrons.", "search": "The potential found 8 forms and tried 53 paths between them. r²SCAN then made 10 relaxations, screened the saddles that could matter by single points, and made 8 climbing-image elastic bands, from bent starts. No saddle's vibrations were calculated. The search allows one vacancy, within 5.2 Å of the guest, and at most one host atom on a wrong site, so it leaves out clusters of vacancies. This is diffusion through the perfect lattice, while in a real film grain boundaries are often much faster.", "definitions": "The migration barrier is the highest saddle of the lowest path found on which the guest can travel without end, over the defect's lowest form. The pair has to travel as a whole, so the vacancy must also get round the guest, or leave it and come back. A binding energy is positive where the two attract. The activation energies are the highest saddle over the lone guest on its site, with and without the cost of making the vacancy, and hold at low temperature while few guests are paired. But where a vacancy costs less than the binding energy, most guests on these sites are paired in equilibrium, so the one with equilibrium vacancies counts from the pair, and equals the migration barrier. Clusters aren't allowed for. A guest that prefers another sort of site has to pay that difference too. A removed host atom goes to a reservoir at either of two limits. Each is where the host meets that pure element (body-centred cubic Ta; N₂ gas) or, if that comes first, where the other element's vacancies cost nothing. Each method has its own limits, which are named as in r²SCAN. These are outer bounds, which ignore antisites, the host's other compounds and any that the guest would form. A relaxation volume is by how much the defect would swell the crystal at a fixed shape (which the bulk modulus also assumes), and directions are on the conventional cell's three axes.", "known_errors": "Against measurements, the main method's activation energies with equilibrium vacancies, taken at a pure element's chemical potential or midway between the two and not at these records' narrower limits, were 51% off on average (2.25 eV, and at worst 101% too high, for Mo in MoSi₂) for 10 cases in TiC, ZrC, NbC, NiAl, MoSi₂, TiSi₂, CoSi₂ and TiN, and 9 were too high. That misses our mark for the values. The other functionals erred alike. The cell's size and the search's limits explain a part. The rest, which wasn't tested, is probably that real samples are off stoichiometry, and diffuse by clusters of defects or along boundaries. So diffusion in a real film may be many decades faster. The barrier wasn't checked apart from the other terms. In tests, a final mesh 1.6 times as dense moved 9 barriers by 0.01 eV on average (0.4% of their size, and 0.03 eV at most), and 21 vacancies' formation energies by 0.03 eV on average (1.4% of their size, and 0.13 eV at most). Cells of twice the size moved 14 barriers by 0.09 eV on average (3.0% of their size, and 0.39 eV at most), and 12 vacancies' formation energies by 0.07 eV on average (2.3% of their size, and 0.29 eV at most). VASP in our DFT code's place moved 7 barriers by 0.01 eV on average (0.3% of their size, and 0.02 eV at most), and 4 vacancies' formation energies by 0.01 eV on average (0.3% of their size, and 0.02 eV at most). The search can miss a lower path or form. Of 53 routes that a test searched again, twice as hard and with other potentials, 4 ended with a saddle or a resting form over 0.1 eV lower, and 2 with one that much higher, by up to 23% of the barrier. Binding energies are less sure in proportion. The denser mesh moved 7 of them by 0.03 eV on average (9% of their size, and 0.06 eV at most), and the larger cells moved 10 by 0.04 eV (10%, and 0.14 eV at most).", "doubts": ["Some of these results are doubtful; see the notes after them."], "host": {"name": "θ-TaN", "structure": "WC type", "space_group": "P-6m2 (187)", "r²SCAN lattice constants, Å": [2.936, 2.936, 2.885], "r²SCAN bulk modulus, GPa": 357, "supercell": "128 sites, at least 11.54 Å from their images", "formation energy, eV per atom": {"r²SCAN": -1.33, "PBEsol": -1.33, "RPBE": -0.94, "optB86b-vdW": -1.33}, "r²SCAN mean Bader charges, e": {"Ta": 1.66, "N": -1.66}, "r²SCAN chemical potentials, in eV from the pure elements'": {"Ta-rich": {"Ta": 0.0, "N": -2.65}, "N-rich": {"Ta": -2.65, "N": 0.0}}}, "values": {"migration barrier, eV": {"r²SCAN": 3.18, "PBEsol": 3.05, "RPBE": 3.13, "optB86b-vdW": 3.0}, "vacancy's formation energy, eV": {"against pure Ta": {"r²SCAN": 3.66, "PBEsol": 3.68, "RPBE": 3.01, "optB86b-vdW": 3.66}, "Ta-rich": {"r²SCAN": 3.66, "PBEsol": 3.68, "RPBE": 3.01, "optB86b-vdW": 3.66}, "N-rich": {"r²SCAN": 1.0, "PBEsol": 1.01, "RPBE": 1.12, "optB86b-vdW": 0.99}}, "activation energy with equilibrium vacancies, eV": {"Ta-rich": {"r²SCAN": 6.02, "PBEsol": 5.88, "RPBE": 5.29, "optB86b-vdW": 5.82}, "N-rich": {"r²SCAN": 3.37, "PBEsol": 3.22, "RPBE": 3.4, "optB86b-vdW": 3.15}}, "binding energy of the lowest pair, eV": {"r²SCAN": 0.81, "PBEsol": 0.84, "RPBE": 0.85, "optB86b-vdW": 0.85}, "activation energy at a fixed concentration of vacancies, eV": {"r²SCAN": 2.37, "PBEsol": 2.21, "RPBE": 2.28, "optB86b-vdW": 2.15}, "r²SCAN binding energy of a pair 5.09 Å apart, partly with the quicker settings, eV": -0.17, "the path's highest hop that moves the guest": {"in which": "the guest moves 2.69 Å", "its top over the lowest pair, eV": {"r²SCAN": 0.76, "PBEsol": 0.75, "RPBE": 0.73, "optB86b-vdW": 0.76}}, "directions": "That barrier is for travel within the (0 0 1) plane or any equivalent. A vacancy that goes further than 5.2 Å from the guest wasn't tried, and might open more directions at that barrier.", "migration barrier in all three dimensions (an upper bound), eV": {"r²SCAN": 4.66, "PBEsol": 4.47, "RPBE": 4.33, "optB86b-vdW": 4.43}, "agreement": "r²SCAN, PBEsol, RPBE and optB86b-vdW put the migration barrier from 3.00 to 3.18 eV, a spread of 6% of r²SCAN's value."}, "rates": {"about": "Each is log₁₀ of a rate in s⁻¹, as ν exp(−E/kT) with that functional's energy. ν is 3.1 THz, the frequency in a sine-shaped well of the limiting hop's r²SCAN height, length and mass. That leaves out the entropy and the number of equivalent hops, which can add two or more decades, and an error of 0.1 eV is 0.75 decades at 400 °C.", "one pair's passages over the highest saddle": {"100 °C": {"r²SCAN": -30.4, "PBEsol": -28.6, "RPBE": -29.7, "optB86b-vdW": -28.0}, "400 °C": {"r²SCAN": -11.3, "PBEsol": -10.3, "RPBE": -10.9, "optB86b-vdW": -10.0}, "800 °C": {"r²SCAN": -2.4, "PBEsol": -1.8, "RPBE": -2.2, "optB86b-vdW": -1.6}}}, "the lowest form, in r²SCAN": {"form": "The guest is on a site of Ta, 0.13 Å from its centre. Empty site: Ta (2.8 Å from the guest).", "guest's nearest atoms' distances, Å": {"N": [2.26, 2.26, 2.3, 2.3, 2.41, 2.41], "Ta": [2.78, 2.83, 2.83, 2.87]}, "guest's Bader charge, e": 0.8, "guest's Bader volume, Å³": 6.3, "guest's moment, μB": 0.01, "relaxation volume, Å³": -3.6, "atoms around the guest (x y z from it, Å)": "N 1.51 -0.66 -1.54; N 1.51 -0.66 1.54; N -1.58 -0.78 -1.48; N -1.58 -0.78 1.48; N -0.03 1.90 -1.48; N -0.03 1.90 1.48; Ta 2.78 0.04 0.00; Ta -0.02 0.13 -2.83; Ta -0.02 0.13 2.83; Ta -1.51 -2.44 0.00; Ta -2.97 0.09 0.00; Ta 1.43 2.66 0.00; Ta -1.47 2.68 0.00"}, "the highest saddle, in r²SCAN": {"on a hop in which": "an atom of Ta moves 2.95 Å", "that atom's nearest atoms' distances, Å": {"N": [2.0, 2.01, 2.25, 2.26], "Na": [2.46]}, "guest's nearest atoms' distances, Å": {"N": [2.16, 2.16, 2.32, 2.32, 2.39, 2.39], "Ta": [2.46, 2.73, 2.76]}, "guest's Bader charge, e": 0.77, "guest's Bader volume, Å³": 5.7, "guest's moment, μB": 0.04, "relaxation volume, Å³": -4.5, "atoms around the guest (x y z from it, Å)": "N -0.04 1.54 1.51; N -0.04 1.54 -1.51; N 1.41 -1.13 -1.45; N 1.42 -1.13 1.45; N -1.50 -1.17 1.44; N -1.50 -1.17 -1.44; Ta -0.32 -2.44 -0.01; Ta 1.45 2.32 0.00; Ta -1.50 2.31 0.00; Ta 2.80 -0.35 0.00; Ta -0.03 -0.27 2.83; Ta -0.03 -0.28 -2.84; Ta -2.90 -0.34 0.00"}, "path": {"about": "Energies here are r²SCAN's with the quicker settings, over form A, which is the lowest with the final ones. These hops can be repeated without end, and each round advances the guest by 2.54 Å along [1 -1 0] on average.", "forms": {"A": {"energy, eV": 0.0, "form": "The guest is on a site of Ta, 0.13 Å from its centre. Empty site: Ta (2.8 Å from the guest)."}}, "hops": [{"from": "A", "to": "A", "in which": "an atom of Ta moves 2.95 Å", "top, eV": 3.18}, {"from": "A", "to": "A", "in which": "an atom of Ta moves 2.67 Å", "top, eV": 2.81}, {"from": "A", "to": "A", "in which": "the guest moves 2.69 Å", "top, eV": 0.74}]}, "notes_on_the_results": {"doubts": ["The final run for another saddle fell 0.14 eV into another electronic or magnetic state, and the atoms weren't relaxed again.", "The final run for the lone guest fell 0.22 eV into another electronic or magnetic state, and the atoms weren't relaxed again."]}, "run_times": ["r²SCAN relaxation of the perfect supercell, in our DFT code (128 atoms): 56 s on 16 vCPUs (AMD EPYC).", "r²SCAN single points at the full cutoff, on the fine mesh with a search for lower electronic states, and on the coarse mesh, in our DFT code, 7 runs (127 to 128 atoms): 532 to 4,471 s each on 16 vCPUs (AMD EPYC, Intel Xeon).", "single points in PBEsol, RPBE, optB86b-vdW, in our DFT code, 4 runs (127 to 128 atoms): 117 to 6,217 s each on 8 vCPUs (AMD EPYC, AMD EPYC 9755, Intel Xeon).", "relaxations of a reference crystal or molecule in each functional, in our DFT code, 8 runs (1 to 2 atoms): 5 to 23 s each on 8 vCPUs (AMD EPYC).", "a search for forms and paths with the learned potential PET-OMat-S 1.0, which only proposes structures (127 atoms): 385 s on 8 vCPUs (Intel Xeon).", "a stretch of the search for the lowest path, which is many r²SCAN relaxations and elastic bands, in our DFT code, 2 runs (127 atoms): 1,292 to 2,805 s each on 16 vCPUs (AMD EPYC, Intel Xeon).", "a search for single sites' forms with the learned potential PET-OMat-S 1.0, which only proposes structures, 2 runs (127 to 128 atoms): 74 to 508 s each on 4 vCPUs (AMD EPYC).", "r²SCAN relaxations of one site, in our DFT code, 2 runs (127 to 128 atoms): 99 to 110 s each on 8 vCPUs (AMD EPYC)."]}